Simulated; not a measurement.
{"formula": "CaUTaO6", "space_group": "P-31c", "property": "relaxed structure and formation energy", "method": {"name": "r²SCAN+U (U = 1 eV on uranium)", "program": "dft", "known_error": "On oxides and halides of Ce and uranium in our tests, it missed measured formation enthalpies by 0.04 eV per atom on average."}, "notes": ["A learned potential took the relaxation's first steps, and DFT finished it. No distortion of lower symmetry was looked for, except any that an order of spins or orbitals brings, so the crystal may be unstable against one.", "The values with spin–orbit coupling rest on a further run, with no atom moved and the spins started along c. All the others leave it out.", "The hull is built from a list of measured and predicted phases of these elements, in the same method. Most of those were relaxed by a learned potential and then loosely by DFT, which in a few left the potential's cell as it was.", "The energies of the metals with a U, and of O₂, F₂ and Cl₂, each have a shift that is fitted to measured formation enthalpies.", "Our list of phases has no other structure of this formula, so none was compared.", "The moments on uranium are the spins alone, without the orbital moment, which opposes the spin and is usually as large or larger. The real moments on uranium, and their order, may be quite different, or they may vanish.", "Uranium has no stable isotope, so this crystal is radioactive.", "The formation energy isn't corrected for spin–orbit coupling.", "In our tests on UO₂, CeO₂ and CeF₃, the gap in r²SCAN+U was about 1 to 3 eV too narrow (against the measured gaps in Chen and Kaltsoyannis, J. Phys. Chem. C 126, 11426, 2022; Lukens et al., Chemical Science, 2023; and Itoh et al., Journal of Luminescence, 2009).", "With spin–orbit coupling a gap in r²SCAN+U is usually too narrow, so it needn't be nearer the real one than the gap without.", "r²SCAN+U can choose the wrong magnetic order, or give one to a crystal that really has none."], "caution": "Some of these results are doubtful; see the notes after them.", "structure": {"cell": {"a": 5.567, "c": 9.609}, "sites": [["Ca", "2b", 0, 0, 0], ["U", "2c", "1/3", "2/3", 0.25], ["Ta", "2d", "2/3", "1/3", 0.25], ["O", "12i", 0.0214, 0.3734, 0.6393]], "relaxed_in": "r²SCAN+U (U = 1 eV on uranium)", "before_relaxation": {"source": "a calculated one from the Alexandria database", "space_group": "P-31c", "cell": {"a": 5.59, "c": 9.803}, "sites": [["Ca", "2b", 0, 0, 0], ["U", "2c", "1/3", "2/3", 0.25], ["Ta", "2d", "2/3", "1/3", 0.25], ["O", "12i", 0.0196, 0.3728, 0.6403]]}}, "values": {"formation_energy_eV_per_atom": -3.398, "energy_above_hull_meV_per_atom": 65, "band_gap_eV": 2.34, "gap_is_direct": true, "least_direct_gap_eV": 2.34, "density_g_per_cm3": 7.15, "volume_Å3_per_atom": 14.33, "magnetic_order": "ferromagnetic", "kind_of_order_is_decided_in_this_method": false, "net_moment_μB_per_formula_unit": 1.0, "band_gap_with_spin_orbit_eV": 2.14, "dimensions_of_bonding": 3, "is_polar": false, "nearest_neighbours_Å": {"Ta–O": 1.99, "U–O": 2.15, "Ca–O": 2.42}, "neighbours": {"Ca": "6 O at 2.42 Å [CaO₆ octahedron]", "U": "6 O at 2.15 Å [UO₆ octahedron, angles 75 to 98°]", "Ta": "6 O at 1.99 Å [TaO₆ octahedron, angles 82 to 94°]", "O": "1 Ta at 1.99 Å, 1 U at 2.15 Å and 1 Ca at 2.42 Å"}, "shortest_distances_of_other_pairs_Å": {"U–Ta": 3.21}, "lowest_mixture_of_other_formulas": [{"formula": "CaTa2O6", "space_group": "Pnma", "share_of_atoms": 0.5, "formation_energy_eV_per_atom": -3.389, "structure_is_from": "the Materials Project"}, {"formula": "CaU3O8", "space_group": "Cmmm", "share_of_atoms": 0.333, "formation_energy_eV_per_atom": -3.587, "structure_is_by_analogy": true}, {"formula": "CaUO4", "space_group": "R-3m", "share_of_atoms": 0.167, "formation_energy_eV_per_atom": -3.438, "structure_is_from": "the Materials Project"}], "energy_above_that_mixture_meV_per_atom": 65}, "notes_on_the_results": {"notes": ["The lowest orders that were compared lie within 1 meV per magnetic atom of each other, so in this method the crystal would order only below about 10 K, if at all, unless other pairs of spins couple more strongly.", "Through its 6 O, Ca shares corners with 6 U and 6 Ta. Through its 6 O, U shares edges with 3 Ta, and corners with 6 Ca. Through its 6 O, Ta shares edges with 3 U, and corners with 6 Ca.", "The formation energy is relative to fcc Ca, uranium's fitted energy, bcc Ta and O₂'s fitted energy.", "The magnetic order is undecided, since the lowest states are too close to rank with confidence.", "The gap depends on the order: in r²SCAN+U and on the same k-points, another state, with opposed spins and no net moment, has a gap that is 0.05 eV wider.", "Occupations of the f shells' natural orbitals, out of 1 for each spin, with U = 1 eV on uranium: U, majority 0.99, 0.26, 0.20 × 2, 0.08, 0.07 × 2 and minority 0.20, 0.15 × 2, 0.08, 0.07 × 2, 0.01. These 5f orbitals are found without spin–orbit coupling, which would mix them, so the real states are combinations of them.", "The electrons with a U may settle in several states, and this is the lowest that a search found in this cell.", "The band gap is direct, at a point near k = (0.3, 0.03, 0.01). Both edges of the gap belong to the majority spin. The valence bands are as high at M, to within 0.01 eV. Here k is in the reciprocal axes of the conventional cell."]}, "run_times": {"relaxation_and_ground_state": ["The learned potential PET-OMat, first guess at the structure, which DFT may not use (18 atoms): 7 s on 4 vCPUs (Intel Xeon).", "r²SCAN+U single point, 7 runs: from 11 s (18 atoms, 32 k-points, light settings) to 51 s (18 atoms, 48 k-points, spin-polarised) on 4 vCPUs (Intel Xeon), summing to 4.0 min.", "r²SCAN+U single point, 5 runs (spin-polarised): from 17 s (36 atoms, 16 k-points, light settings) to 38 s (18 atoms, 196 k-points) on 16 vCPUs (Intel Xeon), summing to 2.2 min.", "r²SCAN+U search for the lowest filling of the orbitals, 2 runs (18 atoms, 12 k-points, spin-polarised, light settings): 15 to 18 s each on 4 vCPUs (Intel Xeon).", "r²SCAN+U relaxation (18 atoms, 48 k-points, spin-polarised, 5 steps): 37 s on 16 vCPUs (Intel Xeon).", "r²SCAN+U single point with band energies, 3 runs (18 atoms, 196 k-points, spin-polarised): from 15 s (bands at 21 k-points) to 33 s (bands at 53 k-points) on 16 vCPUs (Intel Xeon), summing to 71 s.", "r²SCAN+U single point with band energies (18 atoms, 32 k-points, bands at 16 k-points, spin-polarised): 34 s on 4 vCPUs (Intel Xeon).", "r²SCAN+U+SOC single point with band energies, 2 runs (18 atoms, 32 k-points): 3.9 min (bands at 16 k-points) and 10 min (with a search for the band edges over many further k-points) on 16 vCPUs (Intel Xeon).", "Together these used 5.1 vCPU-hours."]}}